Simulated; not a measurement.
{"formula": "Sr6GaN5", "space_group": "P6_3/mcm", "property": "core-level shift in X-ray photoemission", "of": {"line": "Ga 2p", "reference": "gallium, in space group 64"}, "method": {"name": "r²SCAN without spin–orbit coupling, with a core electron taken out of one atom in a supercell of 72 atoms, and the valence electrons relaxed (ΔSCF). Our own script subtracts the reference crystal's result", "program": "VASP 6.6.1, with our DFT code and pydefect 0.10.1 for a charged supercell's images", "known_error": "In our tests on 31 lines of mostly covalent crystals with a gap and no oxygen or halogen, it missed the measured shifts by 0.3 eV on average, usually too high, and by about 0.9 in diamond, AlN and ZnS, while in ionic oxides most shifts were about 1 eV too high."}, "notes": ["The hole leaves the supercell charged. The screening part includes a correction of +0.33 eV for its periodic images, with the electrons' permittivity of 4.9 to 5.6 that our DFT code gives in r²SCAN.", "Counted from the valence band's top, as the known error's measurements of such crystals are too, a shift tells as much of that top as of the atom's charge. Counted from the Fermi level, as most spectra are, the line would lie higher by up to that top's real distance from the conduction band. The top is r²SCAN's, whose error differs between kinds of state, so a small shift between two crystals with unlike tops may be the functional's.", "A positive shift is a higher binding energy than the reference's. The initial-state part is from the level's depth in the ground state, and the screening part is positive where the hole is screened less well than in the reference. Satellites, vibrations and surfaces are left out.", "The level's depth is from the crystal's own cell, and the screening part from two runs of the supercell with the same settings, with the hole and without. There the hole's atom is a species of its own, and the others may have softer PAW files.", "The reference was calculated at its measured structure."], "structure": {"cell": {"a": 6.671, "c": 12.989}, "sites": [["Sr", "12k", 0.4077, 0, 0.1241], ["Ga", "2a", 0, 0, 0.25], ["N", "4d", "1/3", "2/3", 0], ["N", "6g", 0.7161, 0, 0.25]], "relaxed_in": "r²SCAN", "starting_structure": "a measured one from the Crystallography Open Database"}, "values": {"binding_energy_from_the_valence_band_top_eV": 1115.82, "binding_energy_shift_eV": -0.58, "initial_state_part_eV": -1.66, "screening_part_eV": 1.07, "counted_from": "the valence band's top", "reference_counted_from": "the Fermi level"}, "ground_state": {"method": "r²SCAN", "program": "our DFT code", "energy_above_hull_meV_per_atom": 0, "magnetic_order": "none"}, "notes_on_the_results": {"notes": ["The remaining notes are on the crystal's structure and ground state.", "At its size, the gap in r²SCAN is typically 20 to 40% too narrow, by our tests, and can be under half the real one."]}, "run_times": {"this_property": ["Our DFT code, r²SCAN DFPT permittivity and Born charges with their ground state (24 atoms, 81 k-points, 192-point k-mesh for the density and further k-points of its own for the field's response): 82 s on 16 vCPUs (AMD EPYC).", "pydefect, image-charge correction: 2 s on 4 vCPUs (AMD EPYC).", "Its runs, timed or not, include those on its reference."]}}